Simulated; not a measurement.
{"formula": "Zr2V3W", "space_group": "R-3m", "property": "orbital make-up of the electronic states", "method": {"name": "r²SCAN, with Löwdin's projections of the states", "program": "our DFT code", "known_error": "In our tests on 61 crystals, our DFT code and VASP agreed within 0.05 eV on a centre and 1 point on a share nine times in ten, but another choice of orbitals often changes a share by 10 to 60% of itself, and typically moves a centre by 0.1 eV, or by 0.3 for an early metal's d and 0.7 for a metal's p."}, "notes": ["Our DFT code projects the states on free atoms' orbitals, made orthogonal by Löwdin's method, and our own script averages over energy, so counts and shares are approximate.", "A shell's centre is the mean energy of the middle 80% of its filled states, over all its element's atoms, and its marks are the means around their 10% and 90% points. Its count includes its share of the bonds, so a formally empty shell has one too.", "Energies are from the Fermi level, and states are counted down to −17 eV. A shell may have gaps between its marks, so its centre is a mean and needn't be a level. Weight in a distant band can pull a mark far out, and the centre too.", "Densities of states are of both spins, and are converged to about 5%, except beside narrow peaks and in dips. Those at the Fermi level are averaged over about 0.1 eV, so beside a steep edge they take in its tail.", "The rest of the states lies in shells that aren't named, such as most elements' outer s, or in no orbital, as between the atoms. Most metals' empty p shells aren't projected on, so their neighbours' counts and shares take in part of that weight.", "These states are calculated without spin–orbit coupling, which would split W 5d."], "caution": "The crystal's structure or ground state is in some doubt; see the notes after the results.", "structure": {"cell": {"a": 5.343, "c": 12.446}, "sites": [["Zr", "6c", 0, 0, 0.3743], ["V", "9d", 0.5, 0, 0.5], ["W", "3a", 0, 0, 0]], "relaxed_in": "r²SCAN", "starting_structure": "a calculated one from the Alexandria database"}, "values": {"filled_shells": {"Zr 4d": {"electrons_per_atom": 3.1, "centre_eV": -1.28, "lower_mark_eV": -3.1, "upper_mark_eV": -0.2}, "V 3d": {"electrons_per_atom": 3.9, "centre_eV": -1.15, "lower_mark_eV": -2.8, "upper_mark_eV": -0.2}, "W 5d": {"electrons_per_atom": 5.2, "centre_eV": -1.79, "lower_mark_eV": -3.1, "upper_mark_eV": -0.6}}, "states_at_the_fermi_level_per_eV_per_atom": 1.37, "mean_states_per_eV_per_atom_in_ranges_from_the_fermi_level": {"−1.5 to 0 eV": 1.75, "−0.3 to 0 eV": 1.55, "0 to 0.3 eV": 1.13, "0 to 1.5 eV": 0.73}, "shares_at_the_fermi_level_percent": {"V 3d": 51, "Zr 4d": 28, "W 5d": 5, "the rest": 17}, "states_at_the_fermi_level_per_eV_per_atom_of_its_element": {"Zr 4d": 1.14, "V 3d": 1.38, "W 5d": 0.37}}, "ground_state": {"method": "r²SCAN", "program": "our DFT code", "energy_above_hull_meV_per_atom": 33, "magnetic_order": "ferrimagnetic"}, "notes_on_the_results": {"notes": ["Within 1.5 eV of the Fermi level the density of states, per eV and atom and averaged over about 0.1 eV, is highest (2.33) at −0.50 eV. It stays above half of that from −1.23 to +0.13 eV. Within 1.5 eV of the Fermi level it is lowest (0.39) at +0.55 eV.", "The remaining notes are on the crystal's structure and ground state.", "DFT often gives a metal weak moments that the real one lacks, so this one's may not be real.", "In its magnetic order, a distortion strains the crystal by up to 0.4%, which is averaged out in the structure that is given."]}, "run_times": {"this_property": ["Our DFT code, r²SCAN single point with density of states (6 atoms, 8×8×8 k-mesh, 15×15×15 k-mesh for the density of states, spin-polarised): 70 s on 16 vCPUs (AMD EPYC)."]}}